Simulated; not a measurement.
{"formula": "BaBiO(BO3)", "space_group": "C2/m", "property": "lattice thermal conductivity", "of": {"temperature_K": 300}, "method": {"name": "the phonons' Boltzmann equation with three-phonon, four-phonon and isotope scattering, and wave-like tunnelling between branches, on forces from r²SCAN", "program": "The DFT code, phono3py 4.13 and FourPhonon 1.3, with our own scripts for the force constants", "known_error": "In our test of r²SCAN near 300 K on 7 crystals with such strongly damped phonons, it was typically a factor of 1.4 from the measured value, and mostly too low."}, "notes": ["The crystal is taken as perfectly ordered, and any mixing of its elements on one kind of site, as in a solid solution, would usually lower the conductivity, and greatly if their masses differ widely.", "The conductivity is a mean over directions, for the perfect lattice as it is at 0 K, whether or not that survives to this temperature.", "The force constants were fitted to the forces in 100 randomly displaced supercells, with Born charges found by perturbation theory with r²SCAN.", "The strongest bonds set the cubic forces' share, which says little of a loosely held atom.", "The carriers' medians are weighted by the heat that each mode carries, and that of the free path needn't be the product of the other two. These medians follow whichever modes still carry the heat, so more scattering can raise them.", "The carriers' speed along a direction is only its part that way, and the figures that name no direction are of the mean.", "Branches are counted from the lowest at each wavevector.", "The phonons' mesh has 462 wavevectors, and a listed mode's share of the heat is that of all its equivalent wavevectors together. The modes nearest Γ also stand for the longer waves that the mesh misses, so their shares, and those of the lowest frequencies, depend on the mesh.", "Tunnelling between branches is in the conductivity, and is left out of the shares of the heat and of the medians.", "Wavevectors q are in the reciprocal axes of the conventional cell.", "The vibrations are calculated without spin–orbit coupling, which can shift them with such heavy atoms.", "The remaining notes are on the crystal's structure and ground state.", "With spin–orbit coupling a gap in r²SCAN is usually too narrow, so it needn't be nearer the real one than the gap without."], "caution": "Some of these results are doubtful; see the notes after them.", "values": {"conductivity_W_per_m_K": 1.8, "conductivity_by_axis_W_per_m_K": {"a": 0.92, "b": 3.3, "c": 1.3}, "principal_conductivities_W_per_m_K": [0.9, 1.3, 3.3], "isotopically_pure_conductivity_W_per_m_K": 1.9, "conductivity_in_100_nm_grains_W_per_m_K": 1.6, "conductivity_by_axis_within_one_100_nm_grain_W_per_m_K": {"a": 0.78, "b": 2.8, "c": 1.1}, "frequency_below_which_heat_is_carried_in_100_nm_grains_cm-1": {"50%": 49, "90%": 234}, "percent_of_heat_by_the_lowest_three_branches_in_100_nm_grains": 61, "lattice_thermal_diffusivity_mm2_per_s": 0.95, "isochoric_heat_capacity_MJ_per_m3_K": 1.94, "heat_carriers": {"median_free_path_nm": 14, "median_speed_km_per_s": 1.9, "median_lifetime_ps": 6.2, "percent_of_heat_capacity_that_carries_half_the_heat": 1.4}, "heat_carriers_along_the_best_direction": {"median_speed_km_per_s": 1.9, "median_lifetime_ps": 5.1, "percent_of_heat_capacity_that_carries_half_the_heat": 1.4}, "heat_carriers_along_the_worst_direction": {"median_speed_km_per_s": 1.2, "median_lifetime_ps": 8.5, "percent_of_heat_capacity_that_carries_half_the_heat": 0.39}, "frequency_below_which_heat_is_carried_cm-1": {"50%": 41, "90%": 199}, "percent_of_heat_by_frequency_cm-1": {"0 to 50": 59, "50 to 100": 23, "100 to 150": 2, "150 to 200": 6, "200 to 250": 2, "250 to 300": 2, "300 to 350": 1, "350 to 400": 2, "over 400": 3}, "percent_of_heat_by_branch": {"1": 20, "2": 28, "3": 20, "4": 6, "5": 3, "6": 1, "7 to 42": 22}, "modes_that_carry_the_most_heat": [{"branch": 3, "at": "q = (0, 1/11, 1/7)", "equivalent_wavevectors": 4, "frequency_cm-1": 36, "speed_km_per_s": 4.0, "lifetime_ps": 12, "percent_of_heat": 2.9}, {"branch": 3, "at": "q = (0, 1/11, 0)", "equivalent_wavevectors": 2, "frequency_cm-1": 31, "speed_km_per_s": 5.0, "lifetime_ps": 16, "percent_of_heat": 2.9}, {"branch": 2, "at": "q = (0, 1/11, 0)", "equivalent_wavevectors": 2, "frequency_cm-1": 13, "speed_km_per_s": 2.2, "lifetime_ps": 73, "percent_of_heat": 2.6}, {"branch": 3, "at": "q = (1/3, 1/11, 0)", "equivalent_wavevectors": 4, "frequency_cm-1": 36, "speed_km_per_s": 3.9, "lifetime_ps": 9.6, "percent_of_heat": 2.6}, {"branch": 3, "at": "q = (0, 0, 1/7)", "equivalent_wavevectors": 2, "frequency_cm-1": 28, "speed_km_per_s": 3.7, "lifetime_ps": 19, "percent_of_heat": 2.5}, {"branch": 2, "at": "q = (0, 1/11, 1/7)", "equivalent_wavevectors": 4, "frequency_cm-1": 25, "speed_km_per_s": 2.6, "lifetime_ps": 18, "percent_of_heat": 1.9}, {"branch": 1, "at": "q = (0, 1/11, 1/7)", "equivalent_wavevectors": 4, "frequency_cm-1": 19, "speed_km_per_s": 2.0, "lifetime_ps": 27, "percent_of_heat": 1.7}, {"branch": 1, "at": "q = (1/3, 0, 0)", "equivalent_wavevectors": 2, "frequency_cm-1": 16, "speed_km_per_s": 1.8, "lifetime_ps": 37, "percent_of_heat": 1.4}], "heat_capacity_weighted_anharmonic_linewidth_percent_of_frequency": 4.2, "cubic_forces_at_classical_thermal_displacements_percent_of_harmonic": 15, "four_phonon_percent_of_heat_carrying_phonons_scattering": 10, "tunnelling_percent_of_conductivity": 14}, "structure": {"cell": {"a": 13.175, "b": 5.163, "c": 6.571, "beta": 101.15}, "sites": [["Ba", "4i", 0.1755, 0, 0.2105], ["Bi", "4i", 0.4503, 0, 0.2396], ["B", "4i", 0.11, 0, 0.669], ["O", "4i", 0.0432, 0, 0.8062], ["O", "4i", 0.3431, 0, 0.9738], ["O", "8j", 0.1418, 0.2318, 0.5991]], "relaxed_in": "r²SCAN", "starting_structure": "a calculated one from the Open Quantum Materials Database"}, "ground_state": {"method": "r²SCAN", "program": "dft", "energy_above_hull_meV_per_atom": 16, "magnetic_order": "none"}, "notes_on_the_results": {"notes": ["The direction of the lowest principal value lies 1° from the normal to b and c.", "The conductivity would be 12% higher without four-phonon scattering, and 2% lower in the relaxation-time approximation.", "Our own correction for the longest sound waves, which phono3py's mesh samples poorly, gives 10% of the conductivity.", "The grains' walls are taken to scatter every phonon. The conductivity in grains includes 0.26 W/(m K) of tunnelling, which was calculated again with the walls' scattering added to the modes' widths. The values by axis within one grain include tunnelling.", "Tunnelling isn't calculated again for the mean values without four-phonon scattering and with one isotope of each element, but is held at 0.26 W/(m K).", "By the fitted force constants, the lowest optical mode at Γ is 47 cm⁻¹, moving the atoms mostly along b, with 89% of its kinetic energy on Bi; and the lowest mode of the waves that double the cell, at q = (0, 0, 1/2), is 29 cm⁻¹, moving the atoms mostly along b, with 62% of its kinetic energy on Bi, 24% on Ba and 11% on O. Under 40 cm⁻¹ the fit can be off by tens of cm⁻¹, and can hide a weak instability. A mode can be low because its atoms are heavy, so these shares needn't show which atom is held most loosely.", "At 300 K its phonons are strongly damped. Heat then also shifts their frequencies, which is left out, and can change the value by a third or more.", "A separate calculation of its harmonic spectrum, by frozen waves, found no imaginary mode at its own wavevectors.", "The remaining notes are on the crystal's structure and ground state.", "The crystal lies 16 meV per atom above another structure of this formula, one from the Materials Project in space group Pnma.", "Without spin–orbit coupling, a wide gap in r²SCAN of an oxide of Bi is typically within about 10% of the measured edge of absorption."]}, "run_times": {"this_property": ["Drawing of randomly displaced supercells: 2 s on 4 vCPUs (AMD EPYC).", "r²SCAN single point, 66 runs: from 8 s (70 atoms, 4 k-points) to 17 s (70 atoms, 2×2×2 k-mesh) on 16 vCPUs (AMD EPYC), summing to 12 min.", "r²SCAN single point, 38 runs: from 11 s (42 atoms, 4 k-points) to 30 s (56 atoms, 4 k-points) on 4 vCPUs (AMD EPYC), summing to 12 min.", "r²SCAN DFPT permittivity and Born charges with their ground state (14 atoms, 48 k-points, further k-points of its own for the field's response): 21 s on 16 vCPUs (AMD EPYC).", "phono3py and FourPhonon, phonon Boltzmann transport with three-phonon scattering and randomly sampled four-phonon processes, after a fit of force constants to given forces (14 atoms, 462 three-phonon q-points): 5.2 min on 16 vCPUs (AMD EPYC).", "Together these used 5.5 vCPU-hours."]}}